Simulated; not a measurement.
{"formula": "Ba2EuSbO6", "space_group": "Fm-3m", "property": "infrared spectrum", "method": {"name": "r²SCAN, from the harmonic vibrations at Γ and the Born charges, with those charges from Berry phases, and with the electronic permittivity in HSE06", "program": "dft", "known_error": "In our tests of r²SCAN on 200 measured infrared and Raman lines of 41 crystals, half of the frequencies were within 1.6% and nine in ten within 7%, soft ones worst, but no intensity was compared with a measurement; none of those tests was on a magnet."}, "notes": ["In our tests HSE06's electronic permittivity was 5% below the measured one in MnO, but 20 and 51% above it in two compounds of Eu.", "By symmetry, the optical modes are A1g + Eg + 2T2g, seen in Raman spectra alone; 4T1u, seen in infrared spectra alone; and T1g + T2u, seen in neither.", "Only a few kinds of bond are examined in naming a mode's motion, so it may also stretch others.", "The magnetic order has less symmetry than the atoms, and the modes are averaged over its domains, so any splitting that it causes is left out.", "The lines are at their harmonic, transverse frequencies, and a negative one is imaginary. Stability away from Γ wasn't calculated. Intensities are areas, averaged over directions and for a mole of the formula as it's written. A relative one has the largest as 100, and is null where symmetry forbids the line. Only the main shares of the kinetic energy are given.", "The values leave out spin–orbit coupling.", "The remaining notes are on the crystal's structure and ground state.", "r²SCAN puts Eu's filled 4f levels too high, which narrows the gap of a compound of divalent Eu or closes it, and its volume can be 5% too small. It also binds trivalent Eu too weakly, by about 0.6 eV for each Eu atom beyond its usual error, in our test against measurement.", "Beside the open 4f shell of trivalent Ce, Eu or Yb, the gap in r²SCAN usually opens at the 4f levels, and was 4 to 8 times too narrow in our tests on five oxides.", "r²SCAN can choose the wrong magnetic order, or give one to a crystal that really has none."], "caution": "Some of these results are doubtful; see the notes after them.", "values": {"infrared_active_lines": 4, "strongest_line_cm-1": null, "as_calculated_for_the_unstable_structure": {"strongest_line_cm-1": 607, "its_intensity_km_per_mol": 3499, "total_intensity_km_per_mol": 8628, "highest_polar_longitudinal_frequency_cm-1": 716, "lines": [{"frequency_cm-1": -70, "symmetry": "T1g", "relative_intensity": null, "raman_active": false, "kinetic_energy": "O 100%", "motion": "turns SbO₆ groups"}, {"frequency_cm-1": 93, "symmetry": "T2g", "relative_intensity": null, "raman_active": true, "kinetic_energy": "Ba 99%"}, {"frequency_cm-1": 96, "symmetry": "T1u", "relative_intensity": 30, "raman_active": false, "kinetic_energy": "Ba 56%, O 20%"}, {"frequency_cm-1": 187, "symmetry": "T1u", "relative_intensity": 51, "raman_active": false, "kinetic_energy": "Eu 62%, O 30%"}, {"frequency_cm-1": 221, "symmetry": "T2u", "relative_intensity": null, "raman_active": false, "kinetic_energy": "O 100%", "motion": "bends SbO₆ groups"}, {"frequency_cm-1": 316, "symmetry": "T1u", "relative_intensity": 65, "raman_active": false, "kinetic_energy": "Sb 55%, O 41%", "motion": "bends SbO₆ groups"}, {"frequency_cm-1": 361, "symmetry": "T2g", "relative_intensity": null, "raman_active": true, "kinetic_energy": "O 99%", "motion": "bends SbO₆ groups"}, {"frequency_cm-1": 515, "symmetry": "Eg", "relative_intensity": null, "raman_active": true, "kinetic_energy": "O 100%", "motion": "stretches Sb–O antisymmetrically"}, {"frequency_cm-1": 607, "symmetry": "T1u", "relative_intensity": 100, "raman_active": false, "kinetic_energy": "O 94%", "motion": "stretches Sb–O antisymmetrically"}, {"frequency_cm-1": 747, "symmetry": "A1g", "relative_intensity": null, "raman_active": true, "kinetic_energy": "O 100%", "motion": "stretches Sb–O symmetrically"}]}}, "structure": {"cell": {"a": 8.514}, "sites": [["Ba", "8c", 0.25, 0.25, 0.25], ["Eu", "4a", 0, 0, 0], ["Sb", "4b", 0.5, 0.5, 0.5], ["O", "24e", 0.2663, 0, 0]], "relaxed_in": "r²SCAN", "starting_structure": "a measured one from the Crystallography Open Database"}, "ground_state": {"method": "r²SCAN", "program": "dft", "energy_above_hull_meV_per_atom": 0, "magnetic_order": "ferromagnetic", "kind_of_order_is_decided_in_this_method": false}, "notes_on_the_results": {"notes": ["No line or strength counts as a value, since the structure is unstable.", "The Born charges, as means over directions and each element's atoms, are 2.72 for Ba, 4.19 for Eu, 5.23 for Sb and −2.48 for O. A line's dipole needn't follow from the mean Born charges, since their principal values run from −3.52 to −1.95 for O. A flat surface's strongest phonon polariton, at which the permittivity is −1, lies at 690 cm⁻¹.", "An imaginary frequency means that in r²SCAN the crystal would distort along that vibration. Moving the atoms along the vibration at 70i cm⁻¹ would lower the space group to I4/m, R-3 or C2/m, or further, depending on how its components are combined.", "The remaining notes are on the crystal's structure and ground state.", "Its Eu has a moment of about 6 μB, which marks it as trivalent, or nearly so. The real trivalent ion has no moment in its ground state, since its orbital moment, which is left out here, cancels its spin. r²SCAN also puts its one empty majority-spin 4f level at or just above the Fermi level, which closes any real gap or makes it far too narrow.", "The magnetic order is undecided, since the lowest states are too close to rank with confidence.", "The gap depends on the order: in r²SCAN and on the same k-points, another state, with opposed spins and no net moment, has a gap that is 0.15 eV wider.", "A distortion to a lower symmetry strains the crystal by up to 0.3%, which is averaged out in the structure that is given."]}, "run_times": {"this_property": ["r²SCAN finite-difference Γ-point phonons with their ground state (10 atoms, 6×6×6 k-mesh, spin-polarised): 2.0 min on 16 vCPUs (AMD EPYC).", "r²SCAN single point with Berry-phase polarisation (10 atoms, 6×6×6 k-mesh, spin-polarised): 31 s on 4 vCPUs (AMD EPYC).", "r²SCAN single point with Berry-phase polarisation, 8 runs (10 atoms, 6×6×6 k-mesh, spin-polarised): 34 s to 2.0 min each on 16 vCPUs (AMD EPYC), summing to 8.5 min.", "r²SCAN single point with Berry-phase polarisation, with its SCF unconverged (10 atoms, 6×6×6 k-mesh, spin-polarised): 71 s on 16 vCPUs (AMD EPYC).", "HSE06 single point (10 atoms, 4×4×4 k-mesh, spin-polarised): 19 s on 16 vCPUs (AMD EPYC).", "HSE06 DFPT permittivity and Born charges with their ground state (10 atoms, 4×4×4 k-mesh, spin-polarised): 2.3 min on 32 vCPUs (AMD EPYC).", "Together these used 4.4 vCPU-hours."]}}